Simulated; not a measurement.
{"material": "amorphous As₃₁Ge₇Se₆₂", "nominal_atomic_percent": {"As": 31.0, "Ge": 7.0, "Se": 62.0}, "how_its_cells_were_made": "A learned potential (a NEP) cooled 6 melts of about 100 atoms (starting temperature 1200 K) at 0.7 K/ps, under 0.3 GPa, and another, PET-MAD, annealed them. VASP, in r²SCAN+rVV10 without spin, then relaxed each glass's atoms and volume at 0 K. The melts were cooled under a load, which was chosen to bring six trial glasses near their measured densities. So fast a quench leaves more disorder than a real glass has, and the composition may really crystallise or unmix.", "cell": "Number 1 of 6. One cell's values scatter about the glass's.", "atoms_in_the_cell": {"As": 30, "Ge": 7, "Se": 60}, "structure": {"method": "A learned potential's quench, last relaxed in r²SCAN+rVV10 by our DFT code.", "cubic_cell_side_angstrom": 14.222, "positions_angstrom": {"As": [[6.8, 1.11, 11.53], [11.22, 11.17, 0.34], [1.85, 12.27, 1.35], [1.25, 5.43, 12.09], [7.65, 12.92, 7.7], [9.36, 5.89, 1.68], [2.56, 9.59, 6.3], [4.22, 6.19, 3.9], [6.7, 5.84, 9.68], [6.6, 4.39, 6.55], [10.04, 0.41, 12.53], [10.84, 12.14, 9.32], [12.52, 13.87, 2.97], [2.95, 3.69, 5.64], [6.95, 11.71, 11.15], [5.13, 10.43, 12.28], [7.77, 8.69, 13.19], [8.25, 5.01, 3.72], [3.81, 12.7, 6.1], [2.4, 8.16, 9.65], [0.42, 8.35, 5.64], [9.56, 10.24, 3.31], [8.01, 4.45, 12.78], [12.16, 3.59, 2.26], [3.02, 13.74, 12.29], [12.14, 6.63, 10.98], [12.72, 2.72, 6.57], [12.72, 1.12, 9.46], [13.12, 7.9, 14.21], [3.86, 1.25, 1.25]], "Ge": [[8.39, 7.11, 4.95], [9.34, 13.97, 2.94], [11.54, 5.66, 5.07], [2.56, 8.78, 2.56], [13.72, 9.99, 8.5], [2.12, 12.92, 8.83], [6.71, 0.24, 5.1]], "Se": [[0.79, 7.72, 12.62], [4.14, 13.09, 1.25], [13.25, 0.97, 13.11], [5.9, 8.24, 11.68], [9.94, 3.9, 4.98], [8.94, 0.73, 10.38], [8.23, 0.91, 6.77], [11.07, 2.49, 8.33], [8.37, 11.97, 2.09], [3.78, 8.0, 7.66], [10.36, 5.45, 9.85], [0.23, 7.73, 8.63], [2.83, 5.87, 10.29], [1.01, 12.9, 13.39], [12.83, 11.64, 2.13], [11.43, 2.37, 12.31], [0.25, 2.18, 8.11], [7.71, 3.93, 8.64], [6.2, 10.11, 0.17], [10.03, 3.66, 1.12], [7.22, 5.62, 0.52], [10.95, 0.56, 1.38], [12.1, 13.31, 12.07], [13.8, 3.79, 0.42], [10.31, 9.12, 1.29], [4.47, 3.75, 3.76], [1.68, 1.27, 2.31], [5.91, 4.7, 11.7], [2.54, 10.1, 0.59], [0.34, 8.89, 3.27], [13.48, 10.46, 6.2], [7.44, 1.18, 3.06], [3.99, 9.44, 4.36], [11.41, 6.47, 13.29], [12.39, 5.92, 2.86], [3.33, 1.73, 13.14], [12.53, 13.3, 8.05], [1.91, 0.51, 10.38], [8.86, 10.48, 11.86], [0.94, 11.2, 9.97], [12.74, 10.01, 13.11], [9.51, 11.46, 7.43], [7.56, 2.16, 13.56], [10.83, 13.73, 4.74], [4.42, 4.11, 7.52], [6.72, 6.85, 6.62], [13.53, 4.68, 10.84], [6.7, 13.34, 12.89], [10.56, 7.72, 5.73], [2.06, 5.84, 4.93], [7.55, 8.91, 3.61], [1.32, 3.57, 1.99], [8.67, 7.09, 10.37], [4.44, 0.75, 5.47], [4.4, 12.36, 8.44], [13.2, 5.09, 6.66], [6.83, 12.11, 5.52], [1.55, 13.51, 6.64], [3.46, 6.76, 1.67], [11.66, 9.87, 9.59]]}}, "density": {"method": "The volume that VASP's r²SCAN+rVV10 gave after the learned potential's quench.", "known_error": "It was about 4% under the measured density in 32 chalcogenide glasses and films.", "g_per_cm3": 4.33}, "thermal_conductivity": {"method": "Calculated by the harmonic theory of Allen and Feldman, in r²SCAN+rVV10 without spin, by our plane-wave PAW DFT code. That relaxed the cell's atoms again at its volume, to 0.003 eV/Å, and found its force constants by perturbation theory, at 300 eV and Γ. They were interpolated to 4×4×4 wavevectors, with the long-ranged forces of the Born charges. A mode's diffusivity sums its couplings to the others by the heat flux, and we gave that sum's delta function a Gaussian's standard deviation of 0.4 meV, which is four spacings of the lower half of the modes. The modes have Bose–Einstein statistics, and the structure is frozen at every temperature. Anharmonicity, the long free paths of sound waves, any electrons' heat and a film's interfaces are left out.", "known_error": "It usually reads low, and it failed its check on changes. For about 35 chalcogenide glasses and films at room temperature, it gave a median of about 0.75 of the measured value, and 0.6 to 1.15 for eight in ten. Most bulk selenides read about 0.7, as did Ge₂Sb₂Te₅, the best-measured film, while one laboratory's films and two Te-rich glasses mostly read high. It followed the changes among bulk Ge–Ga–Se glasses, but among like tellurides it did worse than assuming none. Other temperatures are unchecked, and many such glasses soften or crystallise below 600 K.", "at_300_k_w_per_m_k": 0.138, "along_x_y_and_z_at_300_k_w_per_m_k": [0.129, 0.142, 0.144], "by_temperature_w_per_m_k": {"100 K": 0.122, "150 K": 0.131, "200 K": 0.135, "250 K": 0.137, "300 K": 0.138, "400 K": 0.139, "500 K": 0.14, "600 K": 0.14}}, "dielectric_response": {"method": "Perturbation theory in r²SCAN+rVV10 by our DFT code, on one shifted k-point, with the ions' part from the harmonic modes at Γ. One soft mode can dominate that part in a cell.", "known_error": "These weren't checked against measurements, and defect levels in a quenched cell's gap can inflate them. In 99 chalcogenide cells the electronic constant was a median 6% above that of a method in VASP, and the static one 9%.", "electronic_dielectric_constant": 7.26, "static_dielectric_constant": 9.76, "mean_born_charges_e": {"As": 1.61, "Ge": 2.42, "Se": -1.09}}, "run_times": ["r²SCAN+rVV10 relaxation, perturbation theory with a field and Allen–Feldman sums in our DFT code (97 atoms): 883 s on 16 vCPUs (AMD EPYC)."]}